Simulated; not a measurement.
{"formula": "Zn3Co2Al4O12", "space_group": "C2/m", "property": "electric field gradients and quadrupole couplings", "method": {"name": "r²SCAN+U (U = 2.3 eV on Co)", "program": "dft", "known_error": "In our tests on 74 crystals, none a known magnet or with a U, 83 quadrupole couplings lay typically 10% from the measured ones, but small ones can be far off, and in four salts with nearly degenerate d orbitals Fe's Mössbauer splittings were mostly 1.6 to 3 times too large."}, "notes": ["The gradients are for atoms at rest. Vzz is the tensor's principal value of largest size. A coupling is the size of eQVzz/h, for the isotope's tabulated quadrupole moment Q (Stone, IAEA, INDC(NDS)-0833, 2021). A site's number counts its element's sites in the structure's order.", "The remaining notes are on the crystal's structure and ground state.", "In a compound of low-spin Fe, Co or Ni without moments, the gap in r²SCAN+U can be too wide as well as too narrow."], "values": {"sites": {"Zn1": {"Vzz_1e21_V_per_m2": -0.9, "asymmetry": 0.5, "isotope": "67Zn", "quadrupole_coupling_size_MHz": 2.66, "highest_NQR_line_MHz": 0.763}, "Zn2": {"Vzz_1e21_V_per_m2": -0.69, "asymmetry": 0.13, "isotope": "67Zn", "quadrupole_coupling_size_MHz": 2.04, "highest_NQR_line_MHz": 0.612}, "Zn3": {"Vzz_1e21_V_per_m2": -0.64, "asymmetry": 0.44, "isotope": "67Zn", "quadrupole_coupling_size_MHz": 1.89, "highest_NQR_line_MHz": 0.548}, "Co1": {"Vzz_1e21_V_per_m2": 1.51, "asymmetry": 0.02, "isotope": "59Co", "quadrupole_coupling_size_MHz": 15.3, "highest_NQR_line_MHz": 3.28}, "Co2": {"Vzz_1e21_V_per_m2": -1.3, "asymmetry": 0.64, "isotope": "59Co", "quadrupole_coupling_size_MHz": 13.2, "highest_NQR_line_MHz": 2.71}, "Co3": {"Vzz_1e21_V_per_m2": 1.24, "asymmetry": 0.58, "isotope": "59Co", "quadrupole_coupling_size_MHz": 12.6, "highest_NQR_line_MHz": 2.6}, "Al1": {"Vzz_1e21_V_per_m2": -0.89, "asymmetry": 0.2, "Vzz_axis": "at 48° to its shortest bond (to O)", "isotope": "27Al", "quadrupole_coupling_size_MHz": 3.15, "highest_NQR_line_MHz": 0.938}, "Al2": {"Vzz_1e21_V_per_m2": -0.91, "asymmetry": 0.12, "Vzz_axis": "at 49° to its shortest bond (to O)", "isotope": "27Al", "quadrupole_coupling_size_MHz": 3.22, "highest_NQR_line_MHz": 0.964}, "Al3": {"Vzz_1e21_V_per_m2": -0.92, "asymmetry": 0.06, "Vzz_axis": "at 49° to its shortest bond (to O)", "isotope": "27Al", "quadrupole_coupling_size_MHz": 3.24, "highest_NQR_line_MHz": 0.973}, "O1": {"Vzz_1e21_V_per_m2": 4.26, "asymmetry": 0.49, "isotope": "17O", "quadrupole_coupling_size_MHz": 2.63, "highest_NQR_line_MHz": 0.758}, "O2": {"Vzz_1e21_V_per_m2": 1.74, "asymmetry": 0.08, "isotope": "17O", "quadrupole_coupling_size_MHz": 1.08, "highest_NQR_line_MHz": 0.324}, "O3": {"Vzz_1e21_V_per_m2": 1.83, "asymmetry": 0.03, "isotope": "17O", "quadrupole_coupling_size_MHz": 1.14, "highest_NQR_line_MHz": 0.341}, "O4": {"Vzz_1e21_V_per_m2": 4.12, "asymmetry": 0.52, "isotope": "17O", "quadrupole_coupling_size_MHz": 2.55, "highest_NQR_line_MHz": 0.73}, "O5": {"Vzz_1e21_V_per_m2": 4.26, "asymmetry": 0.49, "isotope": "17O", "quadrupole_coupling_size_MHz": 2.63, "highest_NQR_line_MHz": 0.757}, "O6": {"Vzz_1e21_V_per_m2": 4.14, "asymmetry": 0.51, "isotope": "17O", "quadrupole_coupling_size_MHz": 2.56, "highest_NQR_line_MHz": 0.735}, "O7": {"Vzz_1e21_V_per_m2": 4.21, "asymmetry": 0.46, "isotope": "17O", "quadrupole_coupling_size_MHz": 2.61, "highest_NQR_line_MHz": 0.753}, "O8": {"Vzz_1e21_V_per_m2": -4.28, "asymmetry": 0.07, "isotope": "17O", "quadrupole_coupling_size_MHz": 2.65, "highest_NQR_line_MHz": 0.794}, "O9": {"Vzz_1e21_V_per_m2": 4.11, "asymmetry": 0.49, "isotope": "17O", "quadrupole_coupling_size_MHz": 2.54, "highest_NQR_line_MHz": 0.732}}}, "structure": {"cell": {"a": 18.954, "b": 5.699, "c": 8.071, "beta": 115.07}, "sites": [["Zn", "4i", 0.0837, 0, 0.7114], ["Zn", "4i", 0.2489, 0, 0.622], ["Zn", "4i", 0.4174, 0, 0.0456], ["Co", "2a", 0, 0, 0], ["Co", "2d", 0, 0.5, 0.5], ["Co", "4i", 0.3331, 0, 0.3334], ["Al", "4e", 0.25, 0.25, 0], ["Al", "4i", 0.1666, 0, 0.1664], ["Al", "8j", 0.0834, 0.2503, 0.3333], ["O", "4i", 0.0101, 0, 0.2481], ["O", "4i", 0.157, 0, 0.3928], ["O", "4i", 0.176, 0, 0.9399], ["O", "4i", 0.3233, 0, 0.0854], ["O", "4i", 0.343, 0, 0.5812], ["O", "4i", 0.4899, 0, 0.7274], ["O", "8j", 0.0842, 0.2234, 0.0986], ["O", "8j", 0.0834, 0.2762, 0.5679], ["O", "8j", 0.2489, 0.2234, 0.234]], "relaxed_in": "r²SCAN+U (U = 2.3 eV on Co)", "starting_structure": "a guess, made by putting other elements into another crystal's structure, and relaxing or resizing it with learned potentials"}, "ground_state": {"method": "r²SCAN+U", "program": "dft", "energy_above_hull_meV_per_atom": 0, "magnetic_order": "none"}, "notes_on_the_results": {"notes": ["By Löwdin's projections, Al1's p orbital along the axis of Vzz holds 0.44 electrons, and the two across it 0.43 each on average; Al2's p orbital along the axis of Vzz holds 0.44 electrons, and the two across it 0.43 each on average; Al3's p orbital along the axis of Vzz holds 0.44 electrons, and the two across it 0.44 each on average. These counts move charge from anions to cations, so they compare only between sites with like neighbours, and to about 0.03 electron. In our tests an imbalance of under 0.2 electron followed the gradient poorly."]}, "run_times": {"this_property": ["r²SCAN+U single point with electric field gradients (42 atoms, 120 k-points): 30 s on 16 vCPUs (Intel Xeon).", "r²SCAN+U single point (42 atoms, 120 k-points): 66 s on 16 vCPUs (Intel Xeon).", "Together these used 26 vCPU-minutes."]}}